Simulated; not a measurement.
{"formula": "Rb2SrV4O12", "space_group": "P4/nbm", "property": "relaxed structure and formation energy", "method": {"name": "r²SCAN", "program": "dft", "known_error": "On oxides and halides in our tests, it missed measured formation enthalpies by 0.07 eV per atom and volumes by 1% on average. Its competing phases and elements may have used any of our builds. Put on one zero, their energies agreed within 0.13 meV per atom in nine of ten, but about one magnetic run in fifty ended in another state."}, "notes": ["A learned potential took the relaxation's first steps, and DFT finished it. No distortion of lower symmetry was looked for, except any that an order of spins or orbitals brings, so the crystal may be unstable against one.", "The hull is built from a list of measured and predicted phases of these elements, in the same method. Most of those were relaxed by a learned potential and then loosely by DFT, which in a few left the potential's cell as it was.", "In our tests the cohesive energies of 22 transition metals missed by 0.4 eV per atom on average, and a compound carries its elements' errors in proportion.", "A label such as O1 counts that element's sites, in the structure's order.", "The formation energy is relative to bcc Rb, fcc Sr (ferromagnetic in r²SCAN, unlike the real metal; the moments lower that metal by about 8 meV per Sr atom), bcc V and O₂ molecules.", "Our list of phases has no other structure of this formula, so none was compared.", "In a chromate or an alkali metal's vanadate, the gap in r²SCAN can be too wide, as four were by 15 to 23% in our tests."], "structure": {"origin_choice": 2, "cell": {"a": 11.063, "c": 5.488}, "sites": [["Rb", "4e", 0, 0, 0], ["Sr", "2a", 0.25, 0.25, 0], ["V", "8l", 0.5284, 0.25, 0.5], ["O", "8m", 0.1217, 0.8783, 0.4322], ["O", "16n", 0.0559, 0.2208, 0.261]], "relaxed_in": "r²SCAN", "before_relaxation": {"source": "a calculated one from the Materials Project", "space_group": "P4/nbm", "origin_choice": 2, "cell": {"a": 11.29, "c": 5.593}, "sites": [["Rb", "4e", 0, 0, 0], ["Sr", "2a", 0.25, 0.25, 0], ["V", "8l", 0.5282, 0.25, 0.5], ["O", "8m", 0.1207, 0.8793, 0.4419], ["O", "16n", 0.0559, 0.225, 0.258]]}}, "values": {"formation_energy_eV_per_atom": -2.687, "energy_above_hull_meV_per_atom": 2, "cohesive_energy_eV_per_atom": 5.64, "band_gap_eV": 3.19, "gap_is_direct": true, "least_direct_gap_eV": 3.19, "density_g_per_cm3": 3.23, "volume_Å3_per_atom": 17.68, "magnetic_order": "none", "dimensions_of_bonding": 3, "is_polar": false, "nearest_neighbours_Å": {"V–O": 1.64, "Sr–O": 2.6, "Rb–O": 2.9}, "neighbours": {"Rb": "6 O (4 at 2.90 and 2 at 3.04 Å) [RbO₆ octahedron, angles 83 to 97°; 4 more O at 3.46 Å]", "Sr": "8 O at 2.60 Å", "V": "4 O (2 at 1.64 and 2 at 1.79 Å) [VO₄ tetrahedron]", "O1": "2 V at 1.79 Å (150° apart) and 1 Rb at 3.04 Å", "O2": "1 V at 1.64 Å, 1 Sr at 2.60 Å and 1 Rb at 2.90 Å"}, "shortest_distances_of_other_pairs_Å": {"V–V": 3.47, "Rb–V": 3.91, "Rb–Sr": 3.91}, "lowest_mixture_of_other_formulas": [{"formula": "Rb3V5O14", "space_group": "P31m", "share_of_atoms": 0.579, "formation_energy_eV_per_atom": -2.55, "structure_is_from": "the Materials Project"}, {"formula": "Sr2V2O7", "space_group": "P-1", "share_of_atoms": 0.289, "formation_energy_eV_per_atom": -3.033, "structure_is_from": "the Materials Project"}, {"formula": "RbVO3", "space_group": "Pbcm", "share_of_atoms": 0.132, "formation_energy_eV_per_atom": -2.543, "structure_is_from": "the Materials Project"}], "energy_above_that_mixture_meV_per_atom": 2}, "notes_on_the_results": {"notes": ["Through its 8 O, Sr shares corners with 8 V. Through its 4 O, V shares corners with 2 Sr and 2 V (V–O–V 150°). That count leaves out Rb.", "The relaxed crystal is itself among the listed phases, one from the Materials Project, and the Materials Project or the COD lists a sample in its space group.", "No moments survive from a start with parallel spins.", "The band gap is direct, at Γ."]}, "run_times": {"relaxation_and_ground_state": ["The learned potential PET-OMat, first guess at the structure, which DFT may not use (38 atoms): 13 s on 4 vCPUs (AMD EPYC).", "r²SCAN single point (38 atoms, 12 k-points, spin-polarised): 33 s on 4 vCPUs (AMD EPYC).", "r²SCAN single point (38 atoms, 72 k-points): 13 s on 16 vCPUs (AMD EPYC).", "r²SCAN relaxation (38 atoms, 12 k-points, 7 steps): 15 s on 16 vCPUs (AMD EPYC).", "r²SCAN single point with band energies (38 atoms, 12 k-points, bands at 27 k-points): 14 s on 16 vCPUs (AMD EPYC).", "r²SCAN single point with band energies (38 atoms, 12 k-points, bands at 3 k-points): 19 s on 4 vCPUs (AMD EPYC).", "Together these used 16 vCPU-minutes."]}}